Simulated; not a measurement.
{"formula": "Co3O4", "space_group": "Fd-3m", "property": "the elastic constants, and the bulk, shear and Young's moduli", "method": {"name": "small strains, starting from the crystal as relaxed in revPBE+D3", "program": "our DFT code", "run_in": "revPBE+D3", "as_run": ["Our DFT code strained the relaxed crystal, in revPBE+D3."], "in_general": "The cell is strained slightly along each independent direction, its atoms are relaxed, and the elastic constants are read from the stresses, in the ground state's own method and magnetic order. The moduli are Hill's means for a dense polycrystal at 0 K. They say how a perfect crystal gives at first, and nothing of when it yields or breaks. Our DFT code, VASP or ABINIT gives the forces and stresses, and our own scripts fit the constants to them. Outside our DFT code they also relax the atoms, and they correct VASP's stress for its cutoff."}, "notes": ["Our DFT code strained the relaxed crystal, in revPBE+D3."], "caution": "Some of these results are doubtful; see the notes after them.", "values": {"bulk_modulus_in_GPa": 210, "shear_modulus_in_GPa": 80, "Young's_modulus_in_GPa": 214}, "structure": {"origin_choice": 2, "cell": {"a": 8.067}, "sites": [["Co", "8a", 0.125, 0.125, 0.125], ["Co", "16d", 0.5, 0.5, 0.5], ["O", "32e", 0.2625, 0.2625, 0.2625]], "relaxed_in": "revPBE+D3", "starting_structure": "a measured one from the Crystallography Open Database"}, "notes_on_the_results": {"notes": ["Elastic constants in GPa (atoms relaxed under strains of about 1%): C₁₁ = 299, C₁₂ = 165, C₄₄ = 90.9.", "A polycrystal, by Hill's mean: bulk modulus 210 GPa, shear modulus 80.4 GPa, Young's modulus 214 GPa, Poisson's ratio 0.33."], "on_the_method": {"caveats": ["D3's coefficients change steeply with this crystal's size, which may have given it a false cell, energy, modulus or magnetic order."]}}, "run_times": {"this_calculation": ["Our DFT code, revPBE+D3 relaxation in a fixed cell for the elastic constants, 3 runs (14 atoms, 12×12×12 k-mesh, spin-polarised): from 34 s (3 steps) to 5.5 min (4 steps) on 16 vCPUs, summing to 12 min."]}}